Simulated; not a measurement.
{"material": "amorphous SiO₂/largely crystalline HfO₂ with an oxide layer of 75% Nb and 25% Te", "family": "dipole layers between amorphous silica and largely crystalline hafnia", "design": {"dopant": "Te", "codopant": "Nb", "share": 75}, "added_cations_1e14_per_cm2": {"Nb": 5.44, "Te": 1.81}, "method": "Learned potentials made this structure. NEP89 quenched the two films, and PET-MAD relaxed them, and then, with every mass set to 25 u, melted the middle of the stack at 5000 K, held it at 3200 K for 4.5 ps, cooled it to 1400 K in 9 ps and then to 100 K, and relaxed it. r²SCAN at 500 eV (PAW, Γ point, dipole correction) then relaxed it for up to 12 steps, towards 0.12 eV/Å. Atoms tagged 0 stayed where the potentials put them, and those tagged 2 moved as one body. The undoped stacks' and crystalline oxides' values were calculated beforehand in the DFT code, with the same PAW files. A threshold shift is the vacuum step of a blank, which is the same stack with a layer of HfO₂, less this stack's.", "check_against_measurements": "This method missed its check: for six elements, differences between mean shifts were 0.32 V off, where 0.25 was allowed and predicting no change gives 0.44. That supports a large change's direction, and not its size. The other quantities are unchecked. No measured shift was compared for Nb. No measured shift was compared for Te.", "limits": "There is no silicon channel, gate metal or fixed charge, and the layer was put at the interface by hand. The potentials have no explicit long-range electrostatics. PET-MAD's energies favour large dipoles more than r²SCAN's do, so it probably exaggerates differences between layers. The slab's free faces can set its gap. The melt's height is fixed by an assumed volume for each oxide, which the added thickness mostly repeats.", "note": "This is one small glass. Its step scatters from glass to glass by 0.6 to 1.2 V, depending on the layer, so only the mean of many is a prediction. A state's shares are as the DFT code divides it among the atoms, and another division would give other shares.", "zero_of_the_shifts": "The blank only adds HfO₂ to HfO₂, which should shift nothing, yet its vacuum step lies 0.26 ± 0.05 V from that of the stack with no layer, for an unknown cause. So the zero of these shifts is unsure by about that much, and those from the blank were mostly more negative than the measured ones.", "threshold_shift_of_all_cells_V": {"mean": -0.487, "standard_error": 0.064, "cells": 126, "mean_from_the_stack_with_no_layer": -0.21}, "r2SCAN": {"vacuum_step_hafnia_less_silica_eV": -1.837, "slab_gap_eV": 3.23, "highest_filled_state_shares": {"Si": 0.01, "O": 0.94, "Hf": 0.03, "Te": 0.0, "Nb": 0.02}, "lowest_empty_state_shares": {"Si": 0.0, "O": 0.3, "Hf": 0.05, "Te": 0.0, "Nb": 0.64}, "threshold_shift_V": -0.305, "largest_force_left_eV_per_angstrom": 0.112, "dopants": {"Nb": {"effective_coordination_number": 5.6, "oxygen_bond_angstrom": 1.97, "share_of_its_oxygens_on_Si": 0.14, "share_of_its_oxygens_on_Hf": 0.69}, "Te": {"effective_coordination_number": 3.09, "oxygen_bond_angstrom": 1.921, "share_of_its_oxygens_on_Si": 0.5, "share_of_its_oxygens_on_Hf": 0.33}}, "Si_O_Si_bridges": 42, "oxygens_on_one_Si": 12, "O_O_bonds": 0}, "structure_from_the_learned_potentials": {"cell_angstrom": [10.5, 10.5, 30.0], "elements": "Si Si O O O Si O Si Si O O Si O O Si O O O O O O Si O O Si Si Si Si O O O Si O O O O Si O Si O O O O O Si O O O Si O O Si O Si O O Si O O O Si O Si O O O O O Si O Si O Hf O Hf O O O O O O O O O Hf Hf Hf Hf O O O O O O O Hf Hf Hf O O O O O Hf Hf O O O O Hf O Hf O O O Hf O Hf Hf O Hf O O Hf O O O O Hf Hf Hf O Hf O O O O O Hf O Hf O O O O O O O Te Nb Nb O O O O Nb Nb O O Nb O O O Te Nb O O O O O O", "tags": "110100111011100001001011010000100110001000000011011111000101111100111011111111111121212121222112112221222221222212122122121212212121112121111222111111111111111111111111111", "positions_angstrom": [[7.631, 6.577, 13.92], [5.822, 7.635, 9.61], [6.332, 1.3, 5.282], [4.189, 2.824, 15.985], [5.314, 8.679, 8.49], [4.929, 1.329, 6.136], [5.565, 0.749, 16.429], [7.358, 2.752, 10.15], [3.064, 0.352, 11.174], [9.841, 3.925, 7.009], [5.748, 2.982, 10.176], [7.662, 3.72, 13.169], [3.981, 4.145, 11.788], [1.359, 10.039, 5.529], [8.41, 9.022, 7.476], [3.289, 8.158, 5.709], [5.456, 6.79, 6.505], [7.542, 5.318, 12.905], [3.045, 9.826, 7.722], [9.927, 9.384, 7.047], [4.608, 6.682, 10.115], [8.284, 3.799, 7.471], [3.143, 2.701, 9.754], [8.921, 3.346, 14.125], [10.483, 0.13, 6.174], [7.677, 9.466, 13.3], [7.74, 1.018, 6.056], [6.879, 6.454, 7.2], [4.402, 2.863, 6.216], [0.426, 1.409, 7.044], [1.607, 0.977, 10.701], [3.821, 6.833, 6.488], [3.861, 0.31, 5.446], [8.04, 8.262, 16.327], [6.606, 6.196, 15.192], [8.003, 7.577, 6.871], [0.567, 2.962, 7.435], [3.082, 6.84, 7.966], [1.584, 2.539, 10.232], [7.867, 2.301, 7.043], [8.279, 9.181, 9.068], [9.19, 0.723, 5.303], [6.716, 6.516, 8.819], [3.444, 5.372, 5.862], [4.472, 10.071, 8.495], [1.948, 3.514, 6.861], [6.518, 10.321, 14.054], [4.068, 10.388, 9.995], [2.856, 9.693, 6.091], [7.162, 7.92, 13.172], [7.831, 3.038, 11.698], [3.523, 5.858, 9.187], [6.434, 8.747, 10.645], [4.38, 1.636, 17.107], [8.104, 3.951, 9.063], [0.556, 2.949, 9.053], [3.469, 4.04, 6.811], [9.034, 9.477, 14.166], [7.447, 10.14, 6.838], [0.868, 10.385, 19.044], [4.314, 2.823, 10.895], [4.013, 1.525, 11.851], [2.452, 4.765, 11.728], [2.206, 5.571, 13.086], [3.98, 4.497, 8.316], [5.157, 0.792, 7.669], [2.365, 5.553, 10.283], [7.492, 1.089, 9.882], [5.355, 10.18, 15.197], [7.414, 4.981, 6.775], [7.565, 9.958, 10.33], [8.119, 10.079, 11.849], [7.76, 6.42, 20.611], [0.475, 6.955, 16.228], [6.247, 9.017, 19.278], [2.34, 8.917, 17.281], [0.5, 5.173, 18.89], [0.178, 1.727, 16.041], [5.951, 0.122, 20.604], [9.601, 0.058, 20.727], [5.988, 5.321, 20.732], [8.079, 7.726, 19.0], [2.477, 9.561, 24.709], [2.508, 7.83, 21.111], [2.475, 2.876, 23.184], [3.946, 7.791, 16.93], [5.975, 8.125, 23.189], [7.771, 1.196, 20.554], [4.225, 6.722, 22.703], [5.954, 2.664, 20.986], [9.477, 9.557, 24.714], [7.725, 9.244, 22.897], [2.475, 1.5, 24.656], [9.413, 7.896, 21.053], [2.526, 2.539, 21.021], [4.227, 0.211, 24.281], [2.512, 8.976, 19.378], [6.103, 3.861, 19.201], [2.476, 6.751, 24.659], [0.726, 9.244, 22.894], [0.728, 6.723, 22.702], [3.44, 7.099, 18.901], [0.725, 3.994, 22.891], [5.976, 2.877, 23.184], [7.727, 0.21, 24.282], [2.473, 4.309, 24.71], [7.724, 6.724, 22.703], [2.928, 5.882, 16.638], [4.224, 1.473, 22.7], [7.726, 5.46, 24.282], [0.728, 1.472, 22.698], [9.476, 2.876, 23.183], [6.015, 7.849, 20.901], [5.977, 4.305, 24.713], [9.485, 5.245, 20.844], [4.225, 5.46, 24.285], [7.727, 1.472, 22.699], [4.26, 1.382, 20.571], [0.726, 5.46, 24.282], [9.476, 6.747, 24.657], [0.873, 1.369, 20.564], [4.226, 3.995, 22.896], [4.222, 4.675, 19.094], [9.476, 8.126, 23.188], [2.726, 0.084, 20.616], [4.229, 9.247, 22.892], [9.476, 1.496, 24.652], [9.478, 2.628, 21.069], [2.477, 8.127, 23.187], [1.16, 0.204, 16.98], [0.727, 0.211, 24.28], [2.185, 3.397, 17.682], [4.126, 6.236, 20.611], [7.8, 5.044, 19.068], [5.975, 9.554, 24.718], [4.852, 2.093, 18.631], [9.476, 4.307, 24.711], [2.345, 5.301, 20.589], [2.405, 9.204, 13.977], [0.929, 9.821, 15.188], [0.671, 6.434, 20.634], [5.977, 1.495, 24.651], [7.726, 3.995, 22.894], [5.973, 6.746, 24.659], [3.876, 10.382, 14.554], [9.328, 3.948, 17.218], [2.685, 9.605, 12.089], [7.821, 2.575, 19.114], [5.224, 4.284, 15.369], [1.666, 6.296, 14.861], [10.074, 3.387, 15.655], [9.079, 6.692, 14.589], [0.857, 7.72, 13.898], [9.989, 9.388, 17.299], [0.638, 7.898, 19.252], [9.61, 9.181, 19.328], [2.429, 4.953, 18.324], [0.978, 4.474, 15.168], [4.436, 9.403, 18.67], [9.878, 8.378, 15.491], [6.181, 4.292, 17.004], [6.355, 3.293, 14.113], [3.201, 7.569, 14.892], [7.499, 6.591, 17.028], [9.5, 3.829, 19.316], [7.89, 10.215, 19.031], [1.387, 3.525, 11.525], [2.959, 0.936, 17.26], [5.346, 8.748, 15.909], [5.868, 7.172, 17.875], [0.216, 2.438, 18.987]]}, "structure_after_r2SCAN": {"cell_angstrom": [10.5, 10.5, 30.0], "elements": "Si Si O O O Si O Si Si O O Si O O Si O O O O O O Si O O Si Si Si Si O O O Si O O O O Si O Si O O O O O Si O O O Si O O Si O Si O O Si O O O Si O Si O O O O O Si O Si O Hf O Hf O O O O O O O O O Hf Hf Hf Hf O O O O O O O Hf Hf Hf O O O O O Hf Hf O O O O Hf O Hf O O O Hf O Hf Hf O Hf O O Hf O O O O Hf Hf Hf O Hf O O O O O Hf O Hf O O O O O O O Te Nb Nb O O O O Nb Nb O O Nb O O O Te Nb O O O O O O", "tags": "110100111011100001001011010000100110001000000011011111000101111100111011111111111121212121222112112221222221222212122122121212212121112121111222111111111111111111111111111", "positions_angstrom": [[8.112, 6.502, 13.772], [5.841, 7.654, 9.619], [6.332, 1.3, 5.282], [4.706, 2.667, 15.814], [5.314, 8.679, 8.49], [4.929, 1.329, 6.136], [6.092, 0.605, 16.296], [7.429, 2.723, 10.122], [3.099, 0.375, 11.154], [9.841, 3.925, 7.009], [5.828, 2.972, 10.229], [8.083, 3.645, 13.049], [4.037, 4.164, 11.702], [1.359, 10.039, 5.529], [8.41, 9.022, 7.476], [3.289, 8.158, 5.709], [5.456, 6.79, 6.505], [7.99, 5.242, 12.77], [3.045, 9.826, 7.722], [9.927, 9.384, 7.047], [4.62, 6.699, 10.116], [8.284, 3.799, 7.471], [3.179, 2.677, 9.727], [9.375, 3.274, 13.962], [10.483, 0.13, 6.174], [8.124, 9.394, 13.174], [7.74, 1.018, 6.056], [6.879, 6.454, 7.2], [4.402, 2.863, 6.216], [0.426, 1.409, 7.044], [1.633, 0.97, 10.688], [3.821, 6.833, 6.488], [3.861, 0.31, 5.446], [8.569, 8.194, 16.189], [7.106, 6.117, 15.06], [8.003, 7.577, 6.871], [0.567, 2.962, 7.435], [3.082, 6.84, 7.966], [1.613, 2.527, 10.207], [7.867, 2.301, 7.043], [8.279, 9.181, 9.068], [9.19, 0.723, 5.303], [6.716, 6.516, 8.819], [3.444, 5.372, 5.862], [4.472, 10.071, 8.495], [1.948, 3.514, 6.861], [6.99, 10.276, 13.914], [4.113, 10.429, 9.986], [2.856, 9.693, 6.091], [7.63, 7.845, 13.041], [8.088, 2.943, 11.598], [3.544, 5.869, 9.177], [6.452, 8.779, 10.662], [4.924, 1.513, 16.967], [8.104, 3.951, 9.063], [0.556, 2.949, 9.053], [3.469, 4.04, 6.811], [9.501, 9.423, 14.018], [7.447, 10.14, 6.838], [1.478, 10.225, 18.914], [4.36, 2.816, 10.863], [4.028, 1.551, 11.849], [2.503, 4.754, 11.662], [2.33, 5.553, 13.022], [3.98, 4.497, 8.316], [5.157, 0.792, 7.669], [2.368, 5.564, 10.247], [7.494, 1.063, 9.865], [5.845, 10.07, 15.049], [7.414, 4.981, 6.775], [7.616, 9.956, 10.316], [8.427, 10.006, 11.706], [8.388, 6.284, 20.413], [0.904, 6.849, 16.167], [6.866, 8.879, 19.057], [2.906, 8.794, 17.07], [1.127, 4.994, 18.723], [0.71, 1.632, 15.899], [6.552, -0.013, 20.375], [10.217, -0.067, 20.562], [6.634, 5.196, 20.558], [8.706, 7.605, 18.828], [3.128, 9.432, 24.507], [3.165, 7.715, 20.909], [3.126, 2.747, 22.982], [4.509, 7.656, 16.734], [6.626, 7.996, 22.987], [8.374, 1.054, 20.355], [4.876, 6.593, 22.501], [6.603, 2.526, 20.795], [10.128, 9.428, 24.512], [8.376, 9.115, 22.694], [3.126, 1.371, 24.454], [10.063, 7.768, 20.864], [3.152, 2.418, 20.828], [4.878, 0.082, 24.079], [3.133, 8.846, 19.172], [6.728, 3.74, 19.007], [3.127, 6.622, 24.457], [1.377, 9.115, 22.691], [1.379, 6.594, 22.5], [4.027, 6.953, 18.69], [1.376, 3.865, 22.689], [6.626, 2.748, 22.982], [8.378, 0.081, 24.08], [3.124, 4.18, 24.508], [8.375, 6.595, 22.501], [3.469, 5.729, 16.472], [4.875, 1.344, 22.498], [8.377, 5.331, 24.08], [1.379, 1.343, 22.496], [10.127, 2.747, 22.981], [6.642, 7.725, 20.69], [6.628, 4.176, 24.511], [10.112, 5.112, 20.66], [4.876, 5.331, 24.082], [8.378, 1.343, 22.497], [4.886, 1.27, 20.38], [1.377, 5.331, 24.079], [10.127, 6.618, 24.454], [1.507, 1.249, 20.363], [4.877, 3.866, 22.693], [4.868, 4.576, 18.952], [10.127, 7.997, 22.986], [3.379, -0.034, 20.396], [4.88, 9.118, 22.69], [10.127, 1.367, 24.45], [10.132, 2.511, 20.86], [3.128, 7.998, 22.984], [1.696, 0.141, 16.871], [1.378, 0.082, 24.078], [2.91, 3.214, 17.661], [4.775, 6.13, 20.41], [8.431, 4.908, 18.883], [6.626, 9.425, 24.516], [5.464, 1.991, 18.456], [10.127, 4.178, 24.509], [2.982, 5.184, 20.417], [2.862, 9.1, 13.908], [1.418, 9.809, 15.073], [1.303, 6.295, 20.434], [6.628, 1.366, 24.449], [8.377, 3.866, 22.692], [6.624, 6.617, 24.456], [4.362, 10.274, 14.427], [9.859, 3.807, 17.066], [2.795, 9.599, 12.049], [8.443, 2.432, 18.929], [5.698, 4.163, 15.259], [2.101, 6.196, 14.847], [10.555, 3.258, 15.485], [9.558, 6.622, 14.446], [1.282, 7.689, 13.878], [10.548, 9.296, 17.166], [1.267, 7.752, 19.057], [10.224, 9.044, 19.173], [3.055, 4.817, 18.194], [1.497, 4.34, 15.17], [5.051, 9.219, 18.431], [10.402, 8.348, 15.322], [6.725, 4.133, 16.838], [6.797, 3.207, 13.997], [3.68, 7.418, 14.738], [8.086, 6.489, 16.798], [10.11, 3.683, 19.134], [8.51, 10.094, 18.854], [1.439, 3.516, 11.5], [3.522, 0.79, 17.185], [5.884, 8.608, 15.689], [6.482, 7.037, 17.69], [0.823, 2.26, 18.752]]}, "run_times": ["melt and quench of 2 cells with the learned potential PET-MAD, 64 runs (171 atoms): 3,088 to 7,959 s each on 4 vCPUs (AMD EPYC, Intel Xeon).", "r²SCAN relaxation, 128 runs (171 atoms): 127 to 1,144 s each on 16 vCPUs (AMD EPYC, Intel Xeon).", "HSE06 single point, 4 runs (171 atoms): 452 to 833 s each on 16 vCPUs (AMD EPYC, Intel Xeon)."]}